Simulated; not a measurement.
{"property": "adsorption energy", "adsorbate": "AlCl3", "adsorbate_name": "aluminium trichloride", "adsorbate_formula": "AlCl3", "surface": "Ru(0001), with a quarter layer of O in hcp hollows (2×2)", "series": ["Adsorption of the methylaluminium chlorides on Ru(0001), with a quarter layer of O in hcp hollows (2×2), changing the number of Cl", "Adsorption of compounds of Al on Ru(0001), with a quarter layer of O in hcp hollows (2×2), changing the ligands", "Adsorption of the compounds MCl3 on Ru(0001), with a quarter layer of O in hcp hollows (2×2), changing the central atom M", "Adsorption of AlCl3 on metals with adsorbed O, changing the metal, with its usual cover of O", "Adsorption of AlCl3 on the metals, nitrides and oxides that meet in selective deposition, changing the surface", "Adsorption of AlCl3 on Ru(0001), changing how the surface is ended"], "definition": "The energy of the slab with one adsorbate, less those of the relaxed clean slab and the free adsorbate, so that a negative one means binding. It has no zero-point, thermal or spin–orbit term.", "method": "Plane-wave PAW DFT, with a dipole correction and Gaussian smearing of 0.2 eV, extrapolated to none. r²SCAN+rVV10 relaxed the slabs at a cutoff of 570 eV with a shifted 2×2 mesh, and their energies are single points with a shifted 3×3 mesh. rev-vdW-DF2 and vdW-DF2 each relaxed the lowest structure and its references again, with no search of its own (so a looser form may be lower in it) and with the slab scaled to its own lattice, at 510 eV (570 for vdW-DF2). The free adsorbate is in a box, at Γ with 0.01 eV of smearing. The DFT code's cutoffs are the middle of a smooth edge, and its single points have its search for lower electronic states. The slab's runs have no spin.", "slab": "The slab was cut from the bulk crystal, with 4 atomic layers. The lowest 2 are held at the bulk's places. Its cell has 64 Ru and 4 O, and one adsorbate on one side, which is 0.99 per nm².", "search": "The learned potential PET-MAD with D3 and another learned potential proposed poses from 208 starts and 48 further moves. DFT took a few steps in 10 trials, and went on to relax 4. The search was for the whole molecule, and didn't look for its reactions, whose products may lie much lower. Starts were put in contact, so a barrier may lie between the gas and a structure here.", "known_errors": "This sort of face wasn't checked against measurements. On others r²SCAN+rVV10 mostly bound small adsorbates too strongly, with mean errors of 23% for atoms, radicals and CO on bare metals, 31% for other molecules there and 41% on bare conducting compounds. Against the RPA on its own structures, on Cu, Ru, Mo and TiN, r²SCAN+rVV10 bound molecules more strongly by 0.42 eV on average (44%, in 38 cases), and atoms and radicals by 0.45 eV (12%, in 17). rev-vdW-DF2 did so by 21% and 13%. In 70 random cases, two searches that were at least as thorough as this one differed by over 0.05 eV in five (by up to 1.2 eV, or about 50%), and in a sixth only one of them found a minimum with the molecule whole. So a lower structure is missed in a few per cent or more. In 25 cases, 1.3 to 2 times the area moved the energy by 0.02 eV on average (1%), and 0.19 at most. On ten metallic faces two more held layers moved CO's and O's energies by 0.06 eV on average (2%), and by 0.13 at most.", "notes": ["The energies count from a single molecule, but its vapour can be largely dimers or larger clusters, from which it would bind less strongly."], "adsorption_energy_eV": {"r²SCAN+rVV10": -2.55, "rev-vdW-DF2": -2.2, "vdW-DF2": -1.96}, "agreement": "The 3 functionals agree on the sign. They span 0.59 eV, or 23% of r²SCAN+rVV10's value.", "the_same_from_half_of_Al2Cl6_eV": {"r²SCAN+rVV10": -1.84, "rev-vdW-DF2": -1.57, "vdW-DF2": -1.47}, "log10_of_the_desorption_rate_per_s": {"about": "Only an estimate, which takes the binding energy for the barrier. Its prefactor of 1e16 per second is assumed, and could be off by two or three powers of ten. Each 0.1 eV of error in the energy is about another, and r²SCAN+rVV10 mostly binds too strongly, so the true rate is probably higher, and may lie outside the range. A reaction may come first.", "150 °C": {"r²SCAN+rVV10": -14, "range_over_the_functionals": [-14, -7]}, "300 °C": {"r²SCAN+rVV10": -6, "range_over_the_functionals": [-6, -1]}}, "in_r²SCAN+rVV10": {"geometry": {"about": "A bond here is a distance within 0.4 Å of the sum of two covalent radii, or 0.3 Å with H.", "binding": "Its Al is bonded to 1 O of the surface; 1 of its Cl is bonded to 1 Ru of the surface.", "bonds_to_the_surface": {"adsorbate Al (which had bonds to 3 Cl) to surface O (which had bonds to 3 Ru)": {"ang": [1.79], "bond_index_ICOBI": [0.52]}, "adsorbate Cl (which had bonds to 1 Al) to surface Ru": {"ang": [2.49], "bond_index_ICOBI": [0.28]}}, "height_of_its_lowest_Cl_over_the_outermost_O_ang": 1.28, "its_most_changed_bonds_free_and_adsorbed_ang": {"Al–Cl": [[2.066, 2.248], [2.066, 2.108], [2.066, 2.09]]}, "angles_free_and_adsorbed_deg": {"at its bonded Al": [[120.0, 120.0, 120.0], [109.2, 109.3, 121.3]]}, "largest_move_in_the_slab_but_for_H_ang": {"O": 0.15}, "shortest_distance_to_its_periodic_images_ang": 7.18}, "parts_of_the_energy_eV": {"straining_the_slab": 0.23, "straining_the_adsorbate": 0.74, "joining_the_two_in_those_shapes": -3.52}, "rVV10's_term_within_the_whole_eV": -0.48, "bader_charges_e": {"net_on_the_adsorbate's_atoms": 0.15, "at_its_closest_bonds_before_and_after": {"adsorbate Al (which had bonds to 3 Cl)": [2.44, 2.5], "surface O (which had bonds to 3 Ru)": [-0.93, -1.28], "adsorbate Cl (which had bonds to 1 Al)": [-0.81, -0.71], "surface Ru": [-0.01, 0.1]}}, "dipole_of_the_free_adsorbate_debye": 0.0, "work_function_clean_and_covered_eV": [5.29, 5.94], "d_band_centre_of_the_clean_site_from_the_fermi_level_eV": {"Ru": -1.64}, "vibrations": {"about": "Harmonic and unscaled. The slab is fixed but for atoms bonded to the adsorbate (unless 6.5 or more times as heavy as their partner), so some modes are partly the slab's. The zero-point change is with all of it fixed. The adsorbed list has only modes with over 12% of their kinetic energy on the adsorbate, so it may lack the Al–O stretching against the surface, in which mostly the slab's lighter atom moves. Modes against the surface are rough, and those under 100 cm⁻¹ aren't listed.", "free_per_cm": [626, 624, 385, 200, 146, 145], "adsorbed_per_cm": [692, 579, 468, 395, 344, 263, 230, 165, 149, 139], "change_of_zero_point_energy_on_adsorption_eV": 0.03}, "other_relaxed_structures": [{"binding": "Its Al is bonded to 1 O of the surface; 2 of its Cl are each bonded to 1 Ru of the surface. Within the slab 1 Ru–O bond opened and 1 Ru–O bond formed.", "closest_bonds": ["adsorbate Al (which had bonds to 3 Cl) to surface O (which had bonds to 3 Ru), 1.75 Å", "adsorbate Cl (which had bonds to 1 Al) to surface Ru (which had 1 O among its neighbours), 2.54 Å"], "energy_from_the_same_zero_eV": -2.55}, {"binding": "Its Al is bonded to 1 O of the surface; 2 of its Cl are each bonded to 1 Ru of the surface.", "closest_bonds": ["adsorbate Al (which had bonds to 3 Cl) to surface O (which had bonds to 3 Ru), 1.76 Å", "adsorbate Cl (which had bonds to 1 Al) to surface Ru, 2.68 Å"], "energy_from_the_same_zero_eV": -2.52}], "structure": {"about": "In Å, from the slab's nearest atom, with z along the outward normal.", "cell_ang": [[10.788, 0.0, 0.0], [-5.394, 9.343, 0.0], [0.0, 0.0, 28.0]], "adsorbate": ["Al 0.53 0.48 1.64", "Cl 2.50 1.47 1.16", "Cl 0.88 -1.24 2.77", "Cl -0.84 1.95 2.27"], "nearest_atoms_of_the_slab": ["O 0.00 0.00 0.00", "Ru 2.62 1.53 -1.33", "Ru -0.06 1.64 -1.32", "Ru 1.38 -0.86 -1.30", "O 2.64 4.67 -0.16", "O 5.35 -0.03 -0.16", "Ru 1.21 3.85 -1.28", "Ru 3.92 -0.84 -1.28", "Ru 4.08 3.84 -1.27", "Ru 5.35 1.64 -1.28", "Ru -1.47 -0.83 -1.27"]}}, "as_the_other_functionals_relaxed_it": {"rev-vdW-DF2": {"lattice_longer_by_percent": 0.5, "bond_from_its_Al_to_O_ang": 1.81}, "vdW-DF2": {"lattice_longer_by_percent": 3.6, "bond_from_its_Al_to_O_ang": 1.82}}, "orbital_levels_from_the_vacuum_eV": {"about": "An empty level within 1.2 eV of the vacuum is left out.", "r²SCAN+rVV10": {"free_adsorbate": {"highest_filled": -8.32, "lowest_empty": -1.8}}}, "runs_below": "They are those on the slab with its adsorbate, and any that ran out of memory. The references' had like inputs, and are left out with their warnings. The first steps were stopped after six on purpose, which the DFT code can call a failure.", "run_times": ["relaxations with a learned potential, and not DFT (72 atoms): 12 s on one shared H100.", "search for poses with the learned potential PET-MAD-S 1.6.0 and D3 (72 atoms): 861 s on 16 vCPUs (AMD EPYC).", "r²SCAN+rVV10 first steps from several poses in the DFT code, 3 runs (72 atoms): 581 to 1,365 s each on 8 vCPUs (AMD EPYC).", "r²SCAN+rVV10 relaxation, 4 runs (72 atoms): 89 to 445 s each on 8 vCPUs (AMD EPYC).", "r²SCAN+rVV10 forces at displaced structures, for vibrations, in the DFT code (72 atoms): 3,393 s on 8 vCPUs (AMD EPYC).", "r²SCAN+rVV10 single point, 3 runs (72 atoms): 537 to 908 s each on 8 vCPUs (AMD EPYC, Intel Xeon).", "rev-vdW-DF2 relaxation (72 atoms): 148 s on 8 vCPUs (AMD EPYC).", "rev-vdW-DF2 single point (72 atoms): 143 s on 8 vCPUs (AMD EPYC).", "vdW-DF2 relaxation (72 atoms): 238 s on 8 vCPUs (AMD EPYC).", "vdW-DF2 single point (72 atoms): 113 s on 8 vCPUs (AMD EPYC)."]}